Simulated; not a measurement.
{"formula": "Bi2O2Se", "space_group": "I4/mmm", "property": "lattice thermal conductivity", "of": {"temperature_K": 600}, "method": {"name": "the phonons' Boltzmann equation with three-phonon, four-phonon and isotope scattering, and wave-like tunnelling between branches, on forces from r²SCAN", "program": "The DFT code, phono3py 4.13 and FourPhonon 1.3, with our own scripts for the force constants", "known_error": "In our tests near 300 K, some in PBEsol, crystals that were too anharmonic for this method or had imaginary modes came out at 0.3 to 4 times the measured value."}, "notes": ["The crystal is taken as perfectly ordered, and any mixing of its elements on one kind of site, as in a solid solution, would usually lower the conductivity, and greatly if their masses differ widely.", "Wavevectors q are in the reciprocal axes of the conventional cell.", "The vibrations are calculated without spin–orbit coupling, which can shift them with such heavy atoms.", "The remaining notes are on the crystal's structure and ground state.", "Without spin–orbit coupling, the gap in r²SCAN of a compound of Pb, Bi or Po can be far wider than the real one, as it is in PbTe and Bi₂Te₃.", "With spin–orbit coupling a gap in r²SCAN is usually too narrow, so it needn't be nearer the real one than the gap without."], "caution": "Some of these results are doubtful; see the notes after them.", "structure": {"cell": {"a": 3.893, "c": 12.287}, "sites": [["Bi", "4e", 0, 0, 0.3524], ["O", "4d", 0, 0.5, 0.25], ["Se", "2a", 0, 0, 0]], "relaxed_in": "r²SCAN", "starting_structure": "a calculated one from the Materials Project"}, "values": {"conductivity_W_per_m_K": null}, "measured": ["The measured thermal conductivity of the lattice is 0.92 ± 0.14 W/(m K), along c, at 300 K, by frequency-domain thermoreflectance, on a single crystal (Li et al., arXiv:2610.39213, 2026).", "The measured thermal conductivity of the lattice is 1.74 W/(m K), in the basal plane, at 300 K, by frequency-domain thermoreflectance, on a single crystal (Li et al., arXiv:2610.39213, 2026).", "Defects scatter too, so a real sample's value tends to lie below a perfect crystal's."], "ground_state": {"method": "r²SCAN", "program": "dft", "energy_above_hull_meV_per_atom": 0, "magnetic_order": "none"}, "notes_on_the_results": {"notes": ["The conductivity isn't settled, since at 600 K the calculated widths of its phonons are on average 23.8% of their frequencies, counting none as over 100%, and we trust this perturbation theory only up to 8%. Without four-phonon scattering, whose calculated rates are unsure once they are so high, the mean width would be 15.0%. The fitted force constants give no imaginary phonon.", "The solution itself came to 0.81 W/(m K), as a mean over directions. That and the figures below may be far off, and count as no values. In our tests, crystals that were too anharmonic mostly came out at 0.4 to 0.9 times their measured conductivities, but CuI at 4 times. The force constants were fitted to the forces in 102 randomly displaced supercells, with Born charges found by perturbation theory with r²SCAN.", "By direction, the solution came to 0.96 W/(m K) in the plane of a and b, and 0.51 along c.", "The heat capacity is 2.16 MJ/(m³ K). In displacements as large as classical thermal motion's, the cubic forces are 23% of the harmonic ones. The strongest bonds set that figure, which says little of a loosely held atom. Over all the modes, most of which carry little heat, the phonons' widths are on average 23.8% of their frequencies, and would be 15.0% without four-phonon scattering. Four-phonon collisions make 37% of the scattering of those that carry the heat.", "Half of the heat is carried by phonons below 92 cm⁻¹, and nine tenths below 373, in a spectrum that reaches 511 and whose widest gap runs from 166 to 230. Half is carried by free paths of over 0.48 nm, in modes that hold 20% of the heat capacity. Half is carried by phonons that are faster than 2.0 km/s, and half by those that live longer than 0.30 ps. These medians follow whichever modes still carry the heat, so more scattering can raise them.", "By frequency, in steps of 50 cm⁻¹ from zero, the shares of the heat are 25, 28, 14, 1, 1, 9, 10, 4 and 6%, with 2% above 450. By branch, counted from the lowest at each wavevector, the first 6 carry 13, 12, 9, 6, 6 and 4%, and the other 9 together 50%.", "These are the 8 modes with the largest shares of the heat on this mesh of 2,890 wavevectors, each with its number of equivalent wavevectors, its frequency, speed and lifetime, and their joint share: branch 3 at q = (1/17, 0, 0), ×4, 21 cm⁻¹, 4.1 km/s, 3.4 ps, 1.5%; branch 2 at q = (1/17, 1/17, 1/5), ×8, 18 cm⁻¹, 2.5 km/s, 3.4 ps, 0.8%; branch 1 at q = (2/17, 1/17, 1/5), ×16, 19 cm⁻¹, 2.3 km/s, 2.0 ps, 0.7%; branch 3 at q = (0, 0, 1/5), ×2, 20 cm⁻¹, 3.6 km/s, 3.6 ps, 0.7%; branch 2 at q = (1/17, 0, 1/5), ×8, 16 cm⁻¹, 2.0 km/s, 2.2 ps, 0.4%; branch 3 at q = (1/17, 0, 1/5), ×8, 24 cm⁻¹, 2.9 km/s, 1.1 ps, 0.4%; branch 1 at q = (3/17, 1/17, 1/5), ×16, 23 cm⁻¹, 2.0 km/s, 1.6 ps, 0.4%; branch 2 at q = (1/17, 0, 0), ×4, 12 cm⁻¹, 2.1 km/s, 3.1 ps, 0.4%. The modes nearest Γ also stand for the longer waves that the mesh misses, so their shares, and those of the lowest frequencies, depend on the mesh. The four-phonon rates are sampled at random, so the lifetime and share of a mode that is scattered mostly that way can be far off.", "It would be 51% higher without four-phonon scattering, the same with one isotope of each element, and 3% lower by relaxation times, which treat every collision as resisting the flow. Tunnelling between modes gives 45% of it, or 0.36 W/(m K), which is left out of the shares of the heat above. Tunnelling isn't calculated again for any figure in grains, with one isotope or without four-phonon scattering. In grains of 100 nm, whose walls scatter every phonon, it is 0.80 W/(m K), or 99% as much.", "At 600 K its phonons are strongly damped. Heat then also shifts their frequencies, which is left out, and can change the value by a third or more.", "A separate calculation of its harmonic spectrum, by frozen waves, found no imaginary mode at its own wavevectors."]}, "run_times": {"this_property": ["Drawing of randomly displaced supercells: 1 s on 4 vCPUs (AMD EPYC).", "r²SCAN single point, 100 runs: from 17 s (20 atoms, 12 k-points) to 65 s (30 atoms, 15 k-points) on 4 vCPUs, summing to 62 min.", "r²SCAN single point, 6 runs (30 atoms): from 12 s (18 k-points) to 29 s (36 k-points) on 16 vCPUs, summing to 1.9 min.", "r²SCAN DFPT permittivity and Born charges with their ground state (5 atoms, 147 k-points, 1,728-point k-mesh for the field's response in a reduced basis): 4.0 min on 16 vCPUs (AMD EPYC).", "phono3py and FourPhonon, phonon Boltzmann transport with three-phonon scattering and randomly sampled four-phonon processes, after a fit of force constants to given forces (5 atoms, 2,890 three-phonon q-points): 5.7 min on 16 vCPUs (AMD EPYC).", "Together these used 7.2 vCPU-hours."]}}